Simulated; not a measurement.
{"formula": "Ca2Cu5Zn5", "space_group": "Pmmm", "property": "optical response and colour of a metal", "method": {"name": "r²SCAN", "program": "dft", "known_error": "In our tests on 21 metals, its reflectance near 633 nm missed the measured one by 4 percentage points in the median, but by 19 to 28 in copper, TiN and AuAl₂, and in an earlier test by 38 in VN."}, "notes": ["The spectrum is that of independent particles, without local fields or spin–orbit coupling. The free electrons' damping isn't calculated, but taken as 0.1 eV. The transitions between bands are smeared by 0.1 eV, and their lifetimes, which would smooth peaks and dips, are left out.", "A reflectance is a flat surface's at normal incidence, and the colour is that of its mirror reflection in daylight. They and ε are means over polarisations. The film is free-standing and has that mean ε, and the sunlight is AM1.5G. The sphere is far smaller than the wavelength, and a value for a range is a mean over photon energy. The dip is the lowest clear local minimum from 390 to 750 nm, and its place is only rough.", "r²SCAN puts the filled d bands of Cu too high, so any transitions from them begin too low, in a true metal by some tenths of an eV.", "The lowest plasmon is taken as the first energy at which ε₁ rises through zero with an ε₂ under 2, or under 5 if that zero is sharp. The strongest peak of energy loss can lie far higher. Over 8 eV ε₁ often grazes zero, so the plasmon can be many eV wide, and another zero could have counted. Its energy hasn't been tested against measurement."], "values": {"unscreened_plasma_energy_of_free_electrons_eV": 6.72, "least_unscreened_plasma_energy_over_polarisations_eV": 5.94, "polarisation_of_plasmon_and_onset": "along a", "lowest_plasmon_eV": 11.9, "interband_onset_eV": null, "reflectance_percent": {"450 nm": 54, "550 nm": 79, "633 nm": 84, "650 nm": 84}, "permittivity_at_633_nm": {"ε1": -16, "ε2": 6.5}, "dip_in_reflectance": {"wavelength_nm": 400, "reflectance_percent": 38}, "interband_ε2": {"0.5 eV": 84, "0.75 eV": 46, "1 eV": 25, "1.25 eV": 15, "1.5 eV": 11, "2 eV": 5.6, "3 eV": 5.1, "5 eV": 4.9}, "plasmonic_quality_−ε1/ε2_at_633_nm": 2.4, "colour_CIELAB": {"L*": 91, "a*": -4, "b*": 19, "C*": 20}, "sunlight_absorbed_by_an_opaque_piece_percent": 20, "daylight_through_a_10_nm_film_percent": 47, "width_of_hyperbolic_range_eV": 0.0, "absorption_of_a_small_sphere_in_water_um2_per_um3": {"400 to 700 nm": 34, "700 to 1350 nm": 2.0}, "mean_interband_ε2_from_800_to_2500_nm": 32}, "structure": {"cell": {"a": 4.074, "b": 5.217, "c": 8.95}, "sites": [["Ca", "1a", 0, 0, 0], ["Ca", "1g", 0, 0.5, 0.5], ["Cu", "1d", 0.5, 0, 0.5], ["Cu", "2q", 0, 0, 0.337], ["Cu", "2r", 0, 0.5, 0.1662], ["Zn", "1f", 0.5, 0.5, 0], ["Zn", "4v", 0.5, 0.249, 0.2549]], "relaxed_in": "r²SCAN", "starting_structure": "a calculated one from the Alexandria database"}, "ground_state": {"method": "r²SCAN", "program": "dft", "energy_above_hull_meV_per_atom": 0, "magnetic_order": "none"}, "notes_on_the_results": {"notes": ["The free electrons' plasma energy is 6.72 eV (8.0 along a, 5.9 along b and 6.0 along c). The plasmon is given for light polarised along a, where the crystal conducts best. With the transitions between bands, the lowest plasmon lies at 11.90 eV, where that polarisation's ε₁ rises through zero and ε₂, with the free electrons' part, is 0.85.", "Up to 8 eV, the mean ε₂ of the transitions between bands has a local peak of 7.4 at 3.4 eV. For light polarised along a, the ε₂ of the transitions between bands is already over 1 at 0.3 eV, the lowest energy that is looked at, so no onset is given. A clear window, in which it stays under 1 just above the plasmon, is looked for only where the plasmon lies under 5 eV.", "At 633 nm, depending on the polarisation, it reflects 88% along a, 81% along b and 82% along c, a contrast of 7 points.", "Between 0.5 and 5 eV, a small sphere of it in water absorbs with its most prominent peak at 2.76 eV, where its cross-section for each volume is 68 μm² per μm³ and ε is −4.3 + 3.9i for the polarisation that absorbs most. By 5 eV that cross-section has risen further, to 98. The sphere's plasmon needs ε₁ near −3.5 and a small ε₂.", "From 2.98 eV to 3.37 eV, ε₁ is negative for one polarisation and positive for another. But to count as hyperbolic it has to be larger in size than ε₂ in both, and no such range is 0.05 eV wide. Within that stretch it comes nearest at 3.16 eV, where ε is −2.6 + 7.2i along a, 1.2 + 7.0i along b and −1.1 + 5.5i along c."]}, "run_times": {"this_property": ["r²SCAN single point with independent-particle optics (12 atoms, 336 k-points, 168-point k-mesh for the optics, 158 bands, k·p interpolation between the k-points): 2.7 min on 4 vCPUs (AMD EPYC)."]}}